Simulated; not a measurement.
{"formula": "CrMn6Co5", "space_group": "Cmmm", "property": "magnetic ground state among collinear orders", "method": {"name": "r²SCAN", "program": "dft", "known_error": "On metals of V to Ni other than oxides and halides in our tests, it told rightly whether a magnet has a net moment or is an antiferromagnet in 82 of 96, made strong magnets' net moments 14% too large on average, and gave moments to 13 of 22 that have no magnetic order. Its competing phases and elements may have used any of our builds. Put on one zero, their energies agreed within 0.13 meV per atom in nine of ten, but about one magnetic run in fifty ended in another state."}, "notes": ["The moments are spins alone, and a site's is that within a sphere whose radius is about 0.4 of its atom's shortest bond.", "A label such as Mn1 counts that element's sites, in the structure's order.", "The polarisation is averaged over about 0.1 eV.", "Moments that are too large can reverse the polarisation's sign, as they do in iron.", "r²SCAN puts the magnetic metals Cr, Fe and Co too low in energy beside many of their compounds, so one that has been made can seem unstable, most of all where that element is among its competing phases.", "In our tests r²SCAN made most magnetic metals' net moments too large, a few by over half. A weak moment can be several times too large, and even a large one may not be real.", "r²SCAN's large moments on Mn made several metals' volumes over 5% too large in our tests."], "caution": "Some of these results are doubtful; see the notes after them.", "values": {"magnetic_order": "ferrimagnetic", "kind_of_order_is_decided_in_this_method": true, "net_moment_μB_per_formula_unit": 21.28, "magnetisation_T": 1.75, "site_moments_μB": {"Cr": -2.86, "Mn1": 3.08, "Mn2": 3.13, "Co1": 1.47, "Co2": 1.15, "Co3": 1.33}, "spin_polarisation_at_fermi_level_percent": 78, "list_of_orders": [{"order": "the ground state's order (spins opposed in none of the Co3–Mn1 pairs at 2.45 Å, none of the Co3–Mn2 pairs at 2.46 Å, none of the Co1–Mn2 pairs at 2.51 Å and all of the Cr–Mn1 pairs at 2.51 Å)", "energy_meV_per_magnetic_atom": 0}, {"order": "spins opposed in none of the Co3–Mn1 pairs at 2.45 Å, all of the Co3–Mn2 pairs at 2.46 Å, none of the Co1–Mn2 pairs at 2.51 Å and all of the Cr–Mn1 pairs at 2.51 Å", "energy_meV_per_magnetic_atom": 78}, {"order": "spins opposed in none of the Co3–Mn1 pairs at 2.45 Å, 1/4 of the Co3–Mn2 pairs at 2.46 Å, 1/4 of the Co1–Mn2 pairs at 2.51 Å and all of the Cr–Mn1 pairs at 2.51 Å", "energy_meV_per_magnetic_atom": 85}, {"order": "spins opposed in all of the Co3–Mn1 pairs at 2.45 Å, none of the Co3–Mn2 pairs at 2.46 Å, none of the Co1–Mn2 pairs at 2.51 Å and all of the Cr–Mn1 pairs at 2.51 Å", "energy_meV_per_magnetic_atom": 161}]}, "structure": {"cell": {"a": 4.058, "b": 12.169, "c": 5.752}, "sites": [["Cr", "2a", 0, 0, 0], ["Mn", "4l", 0, 0.5, 0.2576], ["Mn", "8n", 0, 0.1696, 0.253], ["Co", "2d", 0, 0, 0.5], ["Co", "4i", 0, 0.3344, 0], ["Co", "4j", 0, 0.3349, 0.5]], "relaxed_in": "r²SCAN", "starting_structure": "a calculated one from the Alexandria database"}, "ground_state": {"method": "r²SCAN", "program": "dft", "energy_above_hull_meV_per_atom": 30}, "notes_on_the_results": {"notes": ["By their coarse meshes of k-points, the list's energies can be several meV off.", "Spins are parallel out to 2.50 Å, and opposed in all of the Cr–Mn1 pairs at 2.51 Å and in all of the Cr–Mn2 pairs at 2.53 Å.", "This is the lowest state found from 73 collinear starts. The list's distances and energies, per Cr or Mn or Co atom, are from rougher runs with fewer k-points, on the structure relaxed from parallel spins. Some spins of a parallel start turned over by themselves, so there is no relaxed parallel state to compare with. One of the rougher runs did end with its spins parallel, at +215 on the list's scale. The list leaves out further states, from +95 up."]}}